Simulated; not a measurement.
{"formula": "Ga2HfCl4F2", "space_group": "C2/m", "property": "effective masses", "method": {"name": "r²SCAN+rVV10 without spin–orbit coupling or phonons, as the bare bands' conductivity masses, averaged over each edge's carriers at 300 K", "program": "The DFT code and BoltzTraP2 26.3.1", "known_error": "In our tests against HSE06 with spin–orbit coupling, r²SCAN's mean masses were 8% off for the electrons of 12 semiconductors and 13% off for the holes of nine, which were mostly too light."}, "notes": ["A carrier's mass is the harmonic mean over directions.", "The distance to the next band is the least at one k-point, among the states within 0.1 eV of the edge.", "Coordinates of k are in the reciprocal axes of the conventional cell.", "The remaining notes are on the crystal's structure and ground state.", "The gap of a halide in r²SCAN+rVV10 is typically 25 to 35% too narrow, by our tests."], "caution": "The crystal's structure or ground state is in some doubt; see the notes after the results.", "values": {"electron_mass_mₑ": 1.9, "electron_masses_by_direction_mₑ": {"along b": 0.99, "at 4° from a": 2.2, "at 4° from the normal to the ab plane": 6.1}, "electron_density_of_states_mass_mₑ": 2.1, "effective_density_of_conduction_states_at_300_K_per_cm3": 7.4e+19, "conduction_bottom_at": "Γ", "distance_to_the_next_conduction_band_eV": 0.63, "hole_mass_mₑ": 1.9, "hole_masses_by_direction_mₑ": {"at 15° from [10−1]": 0.89, "along b": 4.2, "at 23° from [101]": 5.6}, "hole_density_of_states_mass_mₑ": 5.1, "effective_density_of_valence_states_at_300_K_per_cm3": 2.9e+20, "valence_top_at": "zone-boundary point k = (1, 0, 0)", "distance_to_the_next_valence_band_eV": 0.17}, "structure": {"cell": {"a": 10.944, "b": 7.083, "c": 5.404, "beta": 100.28}, "sites": [["Ga", "4i", 0.2814, 0, 0.6545], ["Hf", "2a", 0, 0, 0], ["Cl", "8j", 0.1065, 0.2438, 0.795], ["F", "4i", 0.1404, 0, 0.2907]], "relaxed_in": "r²SCAN+rVV10", "starting_structure": "a calculated one from the Alexandria database"}, "ground_state": {"method": "r²SCAN+rVV10", "program": "dft", "energy_above_hull_meV_per_atom": 119, "magnetic_order": "none"}, "notes_on_the_results": {"notes": ["The remaining notes are on the crystal's structure and ground state.", "The crystal's relaxation moved far from the starting structure."]}, "run_times": {"this_property": ["r²SCAN+rVV10 single point with band energies, 5 runs (9 atoms, 50 k-points): from 11 s (bands at 89 k-points) to 24 s (bands at 320 k-points) on 16 vCPUs (Intel Xeon), summing to 83 s.", "BoltzTraP2, band interpolation and Boltzmann transport (9 atoms, 3 bands, 609 irreducible k-points): 6 s on 4 vCPUs (Intel Xeon).", "Together these used 23 vCPU-minutes."]}}